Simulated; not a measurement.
{"formula": "CuInTiSe3", "space_group": "Cmcm", "property": "electric field gradients and quadrupole couplings", "method": {"name": "r²SCAN", "program": "dft", "known_error": "In our tests on 74 crystals, 83 quadrupole couplings of various elements lay typically 10% from the measured ones, and within 25% four times in five, though small ones can be far off."}, "notes": ["The gradients are for atoms at rest. Vzz is the tensor's principal value of largest size. A coupling is the size of eQVzz/h, for the isotope's tabulated quadrupole moment Q (Stone, IAEA, INDC(NDS)-0833, 2021). A site's number counts its element's sites in the structure's order.", "Spin–orbit coupling is left out, which can move the gradients at and beside In. In our tests it moved some heavy elements' by next to nothing, and Bi's in Bi₂Se₃ by over half.", "The remaining notes are on the crystal's structure and ground state.", "r²SCAN puts Cu's and Ag's filled d levels too high, so such a compound's gap is typically 0.6 to 1.1 eV too narrow, and can close."], "caution": "Some of these results are doubtful; see the notes after them.", "structure": {"cell": {"a": 3.711, "b": 14.196, "c": 9.842}, "sites": [["Cu", "4c", 0, 0.4627, 0.25], ["In", "4c", 0, 0.7512, 0.25], ["Ti", "4a", 0, 0, 0], ["Se", "4c", 0, 0.0686, 0.25], ["Se", "8f", 0, 0.3744, 0.0461]], "relaxed_in": "r²SCAN", "starting_structure": "a calculated one from the Open Quantum Materials Database"}, "values": {"sites": {"Cu": {"Vzz_1e21_V_per_m2": -0.24, "asymmetry": 0.74, "Vzz_axis": "along b", "isotope": "63Cu", "quadrupole_coupling_size_MHz": 1.28, "highest_NQR_line_MHz": 0.695}, "In": {"Vzz_1e21_V_per_m2": -1.55, "asymmetry": 0.03, "isotope": "115In", "quadrupole_coupling_size_MHz": 28.9, "highest_NQR_line_MHz": 4.82}, "Ti": {"Vzz_1e21_V_per_m2": -1.84, "asymmetry": 0.99, "isotope": "49Ti", "quadrupole_coupling_size_MHz": 11.0, "highest_NQR_line_MHz": 2.11}, "Se1": {"Vzz_1e21_V_per_m2": 2.31, "asymmetry": 0.14}, "Se2": {"Vzz_1e21_V_per_m2": 3.63, "asymmetry": 0.09}}}, "ground_state": {"method": "r²SCAN", "program": "dft", "energy_above_hull_meV_per_atom": 87, "magnetic_order": "none"}, "notes_on_the_results": {"notes": ["At Cu, a coarser mesh of k-points changes the gradient by 12%.", "By Löwdin's projections, Cu's d orbitals hold 9.72 electrons, and dxy + dx²−y² − (dxz + dyz)/2 − dz² is 0.00, with z along the axis of Vzz. These counts move charge from anions to cations, so they compare only between sites with like neighbours, and to about 0.03 electron. A positive imbalance makes Vzz more positive, but uneven p orbitals, which aren't counted, often outweigh it.", "At In, Ti, Se1 and Se2, a coarser mesh of k-points may change the gradient by up to a quarter, or by 0.04 × 10²¹ V/m² where it is small.", "Where the asymmetry is near 1, Vzz's sign and axis say little."]}, "run_times": {"this_property": ["r²SCAN single point with electric field gradients, 2 runs (12 atoms): 17 s (864 k-points) and 18 s (432 k-points) on 16 vCPUs.", "r²SCAN single point (12 atoms, 432 k-points): 12 s on 16 vCPUs (AMD EPYC).", "Together these used 13 vCPU-minutes."]}}